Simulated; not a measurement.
{"formula": "LaSc2Zn9", "space_group": "R-3m", "property": "plasma frequency and Fermi velocity", "method": {"name": "r²SCAN", "program": "The DFT code and BoltzTraP2 26.3.1", "known_error": "In our tests on 28 metals, its plasma frequencies missed the measured ones by 13% in the median and were mostly too high, most of all in the magnets Fe and FeSn, at 1.7 and 2.6 times the measured."}, "notes": ["BoltzTraP2 interpolated the bands from 826 irreducible k-points. The sums over the Fermi surface are at 300 K, without spin–orbit coupling. The plasma frequency is Drude's, unscreened. All electrons are taken to have one mean free path λ, which isn't calculated. Correlations that make electrons heavier are left out."], "values": {"plasma_frequency_eV": 3.96, "rms_fermi_velocity_1e5_m_per_s": 4.05, "resistivity_times_mean_free_path_1e-16_ohm_m2": 13.6, "lowest_plasma_frequency_eV": 3.87, "highest_plasma_frequency_eV": 4.0, "resistivity_times_mean_free_path_along_best_axis_1e-16_ohm_m2": 13.1, "resistivity_times_mean_free_path_along_worst_axis_1e-16_ohm_m2": 14.7}, "structure": {"cell": {"a": 5.319, "c": 25.238}, "sites": [["La", "3a", 0, 0, 0], ["Sc", "6c", 0, 0, 0.145], ["Zn", "3b", 0, 0, 0.5], ["Zn", "6c", 0, 0, 0.3353], ["Zn", "18h", 0.1626, 0.8374, 0.2473]], "relaxed_in": "r²SCAN", "starting_structure": "a calculated one from the Alexandria database"}, "ground_state": {"method": "r²SCAN", "program": "dft", "energy_above_hull_meV_per_atom": 10, "magnetic_order": "none"}, "notes_on_the_results": {"notes": ["The plasma frequency is 4.00 eV in the ab plane and 3.87 along c, with a root mean square of 3.96. On their own k-mesh, these sums have 0.63 states per eV and atom at the Fermi level.", "The resistivity times λ is 13.1 × 10⁻¹⁶ Ω m² in the ab plane and 14.7 along c, with a harmonic mean of 13.6."]}, "run_times": {"this_property": ["r²SCAN single point with band energies (12 atoms, 256 k-points, bands at 48 k-points): 20 s on 4 vCPUs (AMD EPYC).", "r²SCAN single point with band energies, 6 runs (12 atoms, 256 k-points): from 10 s (bands at 132 k-points) to 23 s (bands at 826 k-points) on 16 vCPUs (AMD EPYC), summing to 99 s.", "BoltzTraP2, band interpolation and Boltzmann transport, 4 runs (12 atoms, 7 bands): from 3 s (48 irreducible k-points) to 7 s (826 irreducible k-points) on 4 vCPUs (Intel Xeon), summing to 19 s.", "Together these used 29 vCPU-minutes."]}}